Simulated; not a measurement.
{"formula": "LaCo2Ga2", "space_group": "I4/mmm", "property": "magnetic ordering temperature, exchange couplings and magnons", "method": {"name": "r²SCAN linear response, with a classical Monte Carlo", "program": "The DFT code and UppASD 6.0.2"}, "notes": ["The spins are turned slightly, with all the electrons free to relax, and the energy is mapped on E = −Σ J e·e over pairs of unit vectors, so a positive J favours parallel spins.", "The Curie–Weiss temperature is much rougher than an ordering temperature, and can have the wrong sign where couplings compete.", "A coupling's neighbours are the number of such pairs that an atom of its first site has, on average.", "The remaining notes are on the crystal's structure and ground state.", "r²SCAN puts the magnetic metals Cr, Fe and Co too low in energy beside many of their compounds, so one that has been made can seem unstable, most of all where that element is among its competing phases.", "r²SCAN can give a metal moments that are too large, or that the real one lacks, and can choose the wrong order."], "caution": "Some of these results are doubtful; see the notes after them.", "structure": {"cell": {"a": 4.243, "c": 9.888}, "sites": [["La", "2a", 0, 0, 0], ["Co", "4d", 0, 0.5, 0.25], ["Ga", "4e", 0, 0, 0.3607]], "relaxed_in": "r²SCAN", "starting_structure": "a calculated one from the Alexandria database"}, "values": {"neel_temperature_K": 428, "mean_field_temperature_K": 695, "curie_weiss_temperature_K": -784, "model_keeps_the_order": true, "magnon_bandwidth_meV": 411, "fastest_magnon_speed_km_per_s": 130, "mean_spins_with_what_they_induce_μB": {"Co": 0.87}, "chief_couplings": [{"pair": "Co–Co", "distance_Å": 3.0, "neighbours": 4, "spins": "opposed", "J_meV": -46.7}, {"pair": "Co–Co", "distance_Å": 4.24, "neighbours": 4, "spins": "parallel", "J_meV": -7.5}, {"pair": "Co–Co", "distance_Å": 4.94, "neighbours": 2, "spins": "opposed", "J_meV": -4.2}, {"pair": "Co–Co", "distance_Å": 5.78, "neighbours": 8, "spins": "parallel", "J_meV": 2.8}, {"pair": "Co–Co", "distance_Å": 6.52, "neighbours": 4, "spins": "opposed", "J_meV": -1.6}, {"pair": "Co–Co", "distance_Å": 6.52, "neighbours": 4, "spins": "opposed", "J_meV": 0.8}]}, "ground_state": {"method": "r²SCAN", "program": "dft", "energy_above_hull_meV_per_atom": 145, "magnetic_order": "antiferromagnetic"}, "notes_on_the_results": {"notes": ["The state that began with all its spins parallel has lost its moments, and lies 77 meV per spin above this order in r²SCAN, which is far less than parallel spins do in the model. So its spins don't follow the model, and none of these values can be relied on.", "In this calculation it is a metal.", "All of one atom's couplings add up to: Co +180 meV. In such a sum each counts as positive where it favours this order. The model fades them out between 12 and 24 Å, and each sum is of the faded ones, though the chief couplings are given whole. In the model, parallel spins lie 191 meV per spin above this order, with the structure held.", "In the model this order is stable against every small turn, so no spiral, canting or other order lies lower.", "Moments this small change their size as they turn, which the model leaves out, so the temperatures may be wrong by a factor of two or more.", "The magnons are from linear spin-wave theory without anisotropy. The long waves' speed in the slowest direction couldn't be settled. The higher magnons would be broadened by the electrons' spin flips. The model holds these small moments at a fixed size, so its magnons may be far off.", "The response is on a k-mesh of 1,024 points, with a smearing of 0.1 eV.", "A metal's distant couplings converge slowly. In our test on 142 metals of up to 16 atoms, by the force theorem, a k-mesh 1.5 times as fine, with the couplings faded out by 36 Å, changed the mean-field temperature by a median 1%. It changed those stiffnesses and magnon speeds that we would give as values by a median 3%, and one in ten by over 14%, and it reversed the order's stability against small turns in 9 of the metals."]}, "run_times": {"this_property": ["r²SCAN single point (5 atoms, 200 k-points, spin-polarised, light settings): 9 s on 4 vCPUs (Intel Xeon).", "r²SCAN single point with exchange couplings (5 atoms, 1,024 k-points, spin-polarised): 17 min on 4 vCPUs (Intel Xeon).", "UppASD, classical Heisenberg Monte Carlo temperature scan with the model's ground state and spin waves (2 spins and 1,312 couplings per cell, supercells of some thousands of spins): 8.3 min on 4 vCPUs (AMD EPYC).", "Together these used 1.7 vCPU-hours."]}}